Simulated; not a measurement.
{"formula": "Ni3Cu2", "space_group": "R-3m", "property": "relaxed structure and formation energy", "method": {"name": "r²SCAN", "program": "dft", "known_error": "On magnetic metals in our tests, it missed measured formation enthalpies by 0.08 eV per atom and volumes by 2% on average. Its competing phases and elements may have used any of our builds. Put on one zero, their energies agreed within 0.13 meV per atom in nine of ten, but about one magnetic run in fifty ended in another state."}, "notes": ["A learned potential took the relaxation's first steps, and DFT finished it. No distortion of lower symmetry was looked for, except any that an order of spins or orbitals brings, so the crystal may be unstable against one.", "The hull is built from a list of measured and predicted phases of these elements, in the same method. Most of those were relaxed by a learned potential and then loosely by DFT, which in a few left the potential's cell as it was.", "In our tests the cohesive energies of 22 transition metals missed by 0.4 eV per atom on average, and a compound carries its elements' errors in proportion.", "The states at the Fermi level are averaged over about 0.1 eV.", "A label such as Ni1 counts that element's sites, in the structure's order.", "The formation energy is relative to ferromagnetic fcc Ni and fcc Cu.", "r²SCAN can give a metal moments that are too large, or that the real one lacks, and can choose the wrong order."], "caution": "Some of these results are doubtful; see the notes after them.", "structure": {"cell": {"a": 2.477, "c": 30.571}, "sites": [["Ni", "3a", 0, 0, 0], ["Ni", "6c", 0, 0, 0.199], ["Cu", "6c", 0, 0, 0.4002]], "relaxed_in": "r²SCAN", "before_relaxation": {"source": "a calculated one from the Alexandria database", "space_group": "R-3m", "cell": {"a": 2.509, "c": 30.905}, "sites": [["Ni", "3a", 0, 0, 0], ["Ni", "6c", 0, 0, 0.1991], ["Cu", "6c", 0, 0, 0.4002]]}}, "values": {"formation_energy_eV_per_atom": 0.039, "energy_above_hull_meV_per_atom": 39, "cohesive_energy_eV_per_atom": 4.31, "band_gap_eV": 0.0, "states_at_fermi_level_per_eV_per_atom": 1.05, "unenhanced_sommerfeld_coefficient_mJ_per_K2_per_mol_of_atoms": 2.46, "density_g_per_cm3": 9.3, "volume_Å3_per_atom": 10.83, "magnetic_order": "ferromagnetic", "kind_of_order_is_decided_in_this_method": false, "net_moment_μB_per_formula_unit": 1.73, "dimensions_of_bonding": 3, "is_polar": false, "nearest_neighbours_Å": {"Ni–Ni": 2.44, "Cu–Cu": 2.48}, "neighbours": {"Ni1": "6 Ni at 2.48 Å and 6 Cu at 2.49 Å [cuboctahedron]", "Ni2": "9 Ni (3 at 2.44 and 6 at 2.48 Å) and 3 Cu at 2.51 Å [cuboctahedron]", "Cu": "6 Cu at 2.48 Å and 6 Ni (3 at 2.49 and 3 at 2.51 Å) [cuboctahedron]"}, "lowest_mixture_of_other_formulas": [{"formula": "Ni", "share_of_atoms": 0.6}, {"formula": "Cu", "share_of_atoms": 0.4}], "energy_above_that_mixture_meV_per_atom": 39}, "notes_on_the_results": {"notes": ["Another structure of this formula, one from Alexandria in space group R-3m too but with its atoms arranged differently, lies 19 meV per atom below the crystal. That structure has a formation energy of 0.021 eV per atom and 10.9 Å³ per atom, and is listed with 5 atoms in its primitive cell. On its own mesh of k-points, that structure's gap is zero in r²SCAN.", "The magnetic order is undecided, since the lowest states are too close to rank with confidence."]}, "run_times": {"relaxation_and_ground_state": ["The learned potential PET-OMat, first guess at the structure, which DFT may not use (5 atoms): 10 s on 4 vCPUs (AMD EPYC).", "r²SCAN single point, 12 runs: from 9 s (5 atoms, 196 k-points, spin-polarised) to 31 s (10 atoms, 512 k-points, spin-polarised, light settings) on 4 vCPUs (AMD EPYC), summing to 3.6 min.", "r²SCAN single point (10 atoms, 512 k-points, spin-polarised, light settings): 25 s on 16 vCPUs (AMD EPYC).", "r²SCAN relaxation (5 atoms, 675 k-points, spin-polarised, 6 steps): 13 s on 4 vCPUs (AMD EPYC).", "r²SCAN relaxation, 2 runs (5 atoms, 1,600 k-points, spin-polarised): 16 s (6 steps) and 18 s (8 steps) on 16 vCPUs (AMD EPYC).", "r²SCAN single point, 4 runs (spin-polarised, light settings): from 29 s (10 atoms, 512 k-points) to 63 s (20 atoms, 400 k-points) on 16 vCPUs (AMD EPYC), summing to 2.6 min.", "r²SCAN single point with band energies (5 atoms, 1,600 k-points, bands at 525 k-points, spin-polarised): 17 s on 16 vCPUs (AMD EPYC).", "Together these used 78 vCPU-minutes."]}}